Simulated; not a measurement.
{"fragment": "cyclo[CH2CH2CH2CH2CH2CH2CHCH]", "formula": "C8H14", "face": "IrSi(011)", "about": "Part of a network of reactions for the thermal atomic layer deposition of IrSi on itself. The slab was cut from the crystal at rev-vdW-DF2's lattice (a = 5.556, b = 3.295, c = 6.265 Å), and is 7.4 Å thick, with its lowest 50% of atoms held and Si outermost. In rev-vdW-DF2 it had the lowest surface energy, by only 1 to 3%, of 38 endings of 9 low-index faces that aren't polar, each in its smallest cell, at chemical potentials midway between those of the film's equilibria with its two neighbouring solids. In rev-vdW-DF2's tests of this slab with Cl, CO and an adatom, a finer k-mesh than the energies' moved an energy of adsorption by up to 0.03 eV (1.6%), and more held layers by 0.07 eV (4.1%), where the percentages are of those energies' mean size.", "method": "Plane-wave PAW DFT. rev-vdW-DF2 made the structures and vibrations, from starts that learned potentials proposed, and r²SCAN+rVV10, optB88-vdW and RPBE are single points on those structures. optB88-vdW is close kin to rev-vdW-DF2, so their agreement shows little, and RPBE has no dispersion, so it binds large fragments too weakly. A star marks what is adsorbed. Each fragment is alone in its cell on a clean face, where a film that grows is crowded and rough. Energies are electronic, with no zero-point energy unless they say so. The slab is Ir48Si48, with its lowest 48 atoms held, in a cell of 1.57 nm² by 27.5 Å, with a dipole correction. Its k-mesh is 2×2 shifted for structures and 2×2 shifted for energies, which are extrapolated from a Gaussian smearing of 0.2 eV. Each energy had a search for lower electronic states. rev-vdW-DF2's also tested for a magnet, and the other methods have spin only where it found one. Free molecules and solids were relaxed in rev-vdW-DF2 too, in cells and meshes of their own, and each method has one cutoff for them and the slab. Atoms count as bonded within 1.22 times the sum of their covalent radii plus 0.1 Å, and hollows of different stacking aren't told apart. Wavenumbers are with the slab held still, so by the reduced mass the stretch of a bond to one of its atoms is too low, by up to about half where that atom is much the lighter.", "search": "The learned potential PET-MAD relaxed 112 starts, which were made by docking it at random sites. It then tried 96 changes to the lowest. Another learned potential relaxed 144 more starts. DFT relaxed 5 of the proposed structures.", "known_errors": ["Against 9 binding energies of H, O and small molecules on Ru, Rh and Ir, derived from measurements, the mean absolute error was 0.33 eV (29% of the mean size) in rev-vdW-DF2, 0.49 (43%) in r²SCAN+rVV10, 0.33 (29%) in optB88-vdW and 0.29 (25%) in RPBE. In rev-vdW-DF2, all of them were too strong. RPBE's error is mostly that of NH₃ and two alkanes, which it binds too weakly or not at all. In rev-vdW-DF2, 7 differences between them of over 0.2 eV (0.61 on average) were 25% off, and 100% had the right sign. So rev-vdW-DF2 missed our pass mark (0.2 eV and 25%, with differences under 50% off and 85% right in sign). Trends between faces are barely tested. No measured case had a halogen, a precursor or a large ligand, or was on Mo or a compound.", "A random 75 early fragments were searched again, about three times as hard and from another seed. In rev-vdW-DF2 that found a state over 0.1 eV lower (3% of a mean formation energy) in 6 of them, by at most 0.8 eV. The larger ones among them had had about 50 to 65 starts on PET-MAD, where later ones have 112."], "first_starts_that_became_something_else_on_PET-MAD": {"cyclo[CCH2CH2CH2CH2CH2CH2CH]* + H*": 1}, "adsorption_energy_eV": {"reaction": "cyclo[CH2CH2CH2CH2CH2CH2CHCH](g) → cyclo[CH2CH2CH2CH2CH2CH2CHCH]*", "rev-vdW-DF2": -1.42, "r²SCAN+rVV10": -1.71, "optB88-vdW": -1.4, "RPBE": -0.11, "range": "1.60 eV, 138% of their mean size (0.31 eV without RPBE)", "signs": "agree"}, "formation_energy_eV": {"reaction": "8 CH4(g) → cyclo[CH2CH2CH2CH2CH2CH2CHCH]* + 9 H2(g)", "rev-vdW-DF2": 5.44, "r²SCAN+rVV10": 6.02, "optB88-vdW": 5.43, "RPBE": 7.96, "range": "2.53 eV, 41% of their mean size (0.59 eV without RPBE)", "signs": "agree"}, "desorption": {"about": "Whole, by detailed balance with an ideal gas, assuming that every collision sticks with no barrier, on 15 sites a nm². It may react sooner. The adsorbate's atoms vibrate harmonically on a rigid slab, with imaginary modes and those under 50 cm⁻¹ raised to that, which understates the entropy of what is loosely bound.", "°C": [200, 300, 400], "rev-vdW-DF2_zero_point_change_on_adsorbing_eV": 0.01, "free_energy_of_adsorption_at_10_Pa_eV": {"rev-vdW-DF2": [-0.01, 0.28, 0.57], "r²SCAN+rVV10": [-0.3, -0.01, 0.28], "optB88-vdW": [0.01, 0.3, 0.59]}, "log10_rate_constant_per_s": {"rev-vdW-DF2": [3.8, 6.3, 8.1], "r²SCAN+rVV10": [0.7, 3.8, 5.9], "optB88-vdW": [4.0, 6.5, 8.2], "range": [3.3, 2.7, 2.3]}, "unbound_at_this_structure_or_too_weakly_bound_for_a_rate_in": ["RPBE"]}, "in_rev-vdW-DF2": {"bonded": "C to 1 Ir; C to 1 Si", "bonds_to_the_slab_Å": {"C1–Ir(s)": [2.22], "C3–Si(s)": [1.9]}, "own_bonds_Å": {"C1–C3": 1.54, "C3–C5": 1.54, "C5–C8": 1.53, "C8–C11": 1.53, "C11–C14": 1.54, "C14–C17": 1.54, "C1–C20": 1.53, "C17–C20": 1.54}, "bader_charge_e": -0.67, "bader_charges_e": {"C1": -0.1, "C3": -0.62, "C5": 0.04, "C8": 0.05, "C11": 0.05, "C14": 0.05, "C17": 0.04, "C20": 0.05}, "work_function_eV": {"clean": 4.95, "with_it": 4.59}, "d_band_centre_of_the_bonded_atoms_when_clean_eV": -2.08, "largest_move_of_a_slab_atom_Å": 0.23, "wavenumbers_cm-1": "31 60 67 106 169 191 203 245 272 319 347 382 460 502 558 658 722 775 784 814 829 880 922 941 967 989 1020 1049 1060 1072 1087 1103 1131 1171 1201 1212 1232 1265 1271 1275 1291 1317 1322 1331 1346 1355 1393 1415 1425 1432 1444 1451 2798 2839 2865 2904 2911 2917 2922 2925 2935 2939 2943 2953 2961 2971", "poses_and_their_eV_above_it_on_the_structures_mesh": [["C to 1 Ir; C to 1 Si", 0.0], ["C to 1 Si; C to 1 Ir", 0.01], ["C to 1 Si; C to 1 Ir", 0.02], ["C to 1 Ir; C to 1 Si", 0.04]], "structure_Å": "C1 0.00 0.00 1.46; H2 0.69 -0.87 1.45; C3 -1.38 -0.50 1.94; H4 -1.89 0.31 2.48; C5 -1.41 -1.82 2.74; H6 -1.35 -2.66 2.03; H7 -2.40 -1.91 3.23; C8 -0.30 -2.03 3.77; H9 -0.38 -3.06 4.15; H10 0.68 -1.99 3.27; C11 -0.29 -1.09 4.98; H12 -1.23 -1.22 5.55; H13 0.52 -1.43 5.66; C14 -0.09 0.41 4.70; H15 0.10 0.90 5.67; H16 -1.02 0.85 4.33; C17 1.06 0.74 3.73; H18 1.79 -0.08 3.69; H19 1.62 1.61 4.11; C20 0.63 1.11 2.29; H21 -0.08 1.96 2.36; H22 1.52 1.50 1.76; Ir(s) -0.14 0.59 -0.67; Si(s) -2.14 -0.59 0.21"}, "run_times": ["a search for a fragment's poses with the learned potential PET-MAD (118 atoms): 667 s on 16 vCPUs (AMD EPYC).", "relaxations with a learned potential, and not DFT (118 atoms): 21 s on one shared H100.", "rev-vdW-DF2 relaxation of a slab, 6 runs (96 to 118 atoms): 55 to 2,385 s each on 16 vCPUs (AMD EPYC, Intel Xeon).", "rev-vdW-DF2 single point on a slab, with a search for lower electronic states, 3 runs (96 to 118 atoms): 26 to 377 s each on 16 vCPUs (AMD EPYC, Intel Xeon).", "r²SCAN+rVV10 single point on a slab, with a search for lower electronic states, 2 runs (96 to 118 atoms): 161 to 283 s each on 16 vCPUs (AMD EPYC, Intel Xeon).", "optB88-vdW single point on a slab, with a search for lower electronic states, 2 runs (96 to 118 atoms): 31 to 149 s each on 16 vCPUs (AMD EPYC, Intel Xeon).", "RPBE single point on a slab, with a search for lower electronic states, 2 runs (96 to 118 atoms): 26 to 44 s each on 16 vCPUs (AMD EPYC, Intel Xeon).", "rev-vdW-DF2 force constants of an adsorbate by finite differences in the DFT code, 4 runs (118 atoms): 574 to 1,373 s each on 16 vCPUs (AMD EPYC, Intel Xeon)."]}